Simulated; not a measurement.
{"formula": "V4Al23", "space_group": "P6_3/mmc", "property": "vacancy", "of": {"defect": "Al vacancy", "site": ["Al", "12k", 0.2102, 0.4204, 0.5297], "charge": 0}, "method": {"name": "r²SCAN supercell, relaxed in a fixed cell", "program": "dft", "known_error": "In 25 pure metals the vacancy's energy was 0.3 eV from the measured one on average and up to 1.1 eV off; no alloy or metallic compound was checked, and of magnetic compounds only two oxides, whose O vacancies were 0.3 and 0.9 eV too high."}, "notes": ["It is in a supercell of 162 atoms that repeats every 13.2 Å.", "An element's sites are numbered in the order in which the structure lists them."], "caution": "Some of these results are doubtful; see the notes after them.", "structure": {"cell": {"a": 7.622, "c": 16.919}, "sites": [["V", "2a", 0, 0, 0], ["V", "6h", 0.2197, 0.4394, 0.25], ["Al", "4f", "1/3", "2/3", 0.1151], ["Al", "6h", 0.874, 0.748, 0.25], ["Al", "12k", 0.1249, 0.2498, 0.1167], ["Al", "12k", 0.2102, 0.4204, 0.5297], ["Al", "12k", 0.459, 0.918, 0.6662]], "relaxed_in": "r²SCAN", "starting_structure": "a calculated one from the Materials Project"}, "values": {"formation_energy_with_its_atom_put_in_its_element_eV": 0.68, "the_same_with_no_atom_moved_eV": 0.89, "element_as": "fcc Al (space group Fm-3m)", "change_of_net_moment_muB": 0.0}, "ground_state": {"method": "r²SCAN", "program": "dft", "energy_above_hull_meV_per_atom": 21, "magnetic_order": "none"}, "notes_on_the_results": {"notes": ["Of the sites that DFT relaxed, the cheapest is Al4.", "Relaxing moves the nearest atoms: 10 Al by 0.05 Å inwards on average; 1 V by 0.12 Å outwards.", "A learned potential (PET-OMat) gave DFT its first guesses, and found no other low minimum by pushing the atoms around this vacancy. Also relaxed: Al1, 0.78 eV higher (its largest move is Al's 0.11 Å); Al3, 0.78 eV higher (its largest move is Al's 0.14 Å); Al5, 0.78 eV higher (its largest move is Al's 0.10 Å); Al2, 0.84 eV higher. That comparison is only on the relaxation's coarser k-points.", "The crystal lies above a mixture that has elemental Al, so Al's chemical potential in it may be above the element's, which would raise the energy by as much."]}, "run_times": {"this_property": ["Choice of a supercell: 2 s on 16 vCPUs (AMD EPYC).", "The learned potential PET-OMat, relaxations of a supercell with a vacancy (161 atoms, 5 defect positions): 77 s on 16 vCPUs (Intel Xeon).", "r²SCAN relaxation in a fixed cell, 6 runs (2×2×2 k-mesh): from 53 s to 2.5 min (both of those: 161 atoms, 4 steps) on 16 vCPUs, summing to 9.4 min.", "r²SCAN single point, 17 runs: from 35 s (54 atoms, 300 k-points) to 8.0 min (161 atoms, 100 k-points) on 16 vCPUs, summing to 40 min.", "r²SCAN single point (54 atoms, 24 k-points): 25 s on 4 vCPUs (AMD EPYC).", "Together these used 14 vCPU-hours.", "Its runs, timed or not, include those on the perfect crystal, but not any shared ones behind its element's energy."]}}